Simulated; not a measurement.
{"material": "amorphous SiO₂/largely crystalline HfO₂ with an oxide layer of 50% Bi and 50% Ca", "family": "dipole layers between amorphous silica and largely crystalline hafnia", "design": {"dopant": "Ca", "codopant": "Bi", "share": 50}, "added_cations_1e14_per_cm2": {"Bi": 3.63, "Ca": 3.63}, "method": "Learned potentials made this structure. NEP89 quenched the two films, and PET-MAD relaxed them, and then, with every mass set to 25 u, melted the middle of the stack at 5000 K, held it at 3200 K for 4.5 ps, cooled it to 1400 K in 9 ps and then to 100 K, and relaxed it. r²SCAN at 500 eV (PAW, Γ point, dipole correction) then relaxed it for up to 12 steps, towards 0.12 eV/Å. Atoms tagged 0 stayed where the potentials put them, and those tagged 2 moved as one body. The undoped stacks' and crystalline oxides' values were calculated beforehand in the DFT code, with the same PAW files. A threshold shift is the vacuum step of a blank, which is the same stack with a layer of HfO₂, less this stack's.", "check_against_measurements": "This method missed its check: for six elements, differences between mean shifts were 0.32 V off, where 0.25 was allowed and predicting no change gives 0.44. That supports a large change's direction, and not its size. The other quantities are unchecked. No measured shift was compared for Bi. No measured shift was compared for Ca.", "limits": "There is no silicon channel, gate metal or fixed charge, and the layer was put at the interface by hand. The potentials have no explicit long-range electrostatics. PET-MAD's energies favour large dipoles more than r²SCAN's do, so it probably exaggerates differences between layers. The slab's free faces can set its gap. The melt's height is fixed by an assumed volume for each oxide, which the added thickness mostly repeats.", "note": "This is one small glass. Its step scatters from glass to glass by 0.6 to 1.2 V, depending on the layer, so only the mean of many is a prediction. A state's shares are as the DFT code divides it among the atoms, and another division would give other shares.", "zero_of_the_shifts": "The blank only adds HfO₂ to HfO₂, which should shift nothing, yet its vacuum step lies 0.26 ± 0.05 V from that of the stack with no layer, for an unknown cause. So the zero of these shifts is unsure by about that much, and those from the blank were mostly more negative than the measured ones.", "threshold_shift_of_all_cells_V": {"mean": -0.897, "standard_error": 0.081, "cells": 127, "mean_from_the_stack_with_no_layer": -0.626}, "r2SCAN": {"vacuum_step_hafnia_less_silica_eV": 0.933, "slab_gap_eV": 3.089, "highest_filled_state_shares": {"O": 0.95, "Si": 0.0, "Hf": 0.05, "Ca": 0.0, "Bi": 0.0}, "lowest_empty_state_shares": {"O": 0.62, "Si": 0.17, "Hf": 0.02, "Ca": 0.06, "Bi": 0.12}, "threshold_shift_V": -2.347, "largest_force_left_eV_per_angstrom": 0.12, "dopants": {"Bi": {"effective_coordination_number": 4.19, "oxygen_bond_angstrom": 2.222, "share_of_its_oxygens_on_Si": 0.29, "share_of_its_oxygens_on_Hf": 0.57}, "Ca": {"effective_coordination_number": 5.01, "oxygen_bond_angstrom": 2.375, "share_of_its_oxygens_on_Si": 0.55, "share_of_its_oxygens_on_Hf": 0.5}}, "Si_O_Si_bridges": 41, "oxygens_on_one_Si": 14, "O_O_bonds": 0}, "structure_from_the_learned_potentials": {"cell_angstrom": [10.5, 10.5, 29.0], "elements": "O O O O O Si Si O Si Si Si O Si Si O O O Si O Si Si O O Si Si Si O O O O O Si O O O O O O O O Si O O O Si O O O O O O O O Si O O O Si Si O Si Si Si O Si O Si O O O O O Hf O O O Hf O Hf O O O O O O O Hf O O O Hf Hf O O O O Hf O O O O O O Hf Hf O Hf O Hf O O Hf O O Hf Hf O O Hf O Hf O Hf O Hf O Hf O O Hf O Hf O O Hf O O O O O O O Hf Hf Ca Bi O O O Ca Bi O O Bi O O Ca O Bi O O Ca", "tags": "101011000000111100101101001100010011001110100001010111001011010010110110211222221212112212212221212111111112222111222112211211122212121221211211111111111111111111", "positions_angstrom": [[9.347, 7.389, 10.232], [6.463, 9.793, 5.214], [4.585, 10.396, 15.021], [7.145, 3.904, 5.594], [4.123, 7.894, 17.901], [9.322, 0.821, 8.94], [5.062, 9.721, 6.052], [4.737, 3.018, 6.138], [2.286, 0.317, 6.131], [1.471, 7.931, 7.4], [6.609, 5.971, 8.487], [3.157, 4.156, 7.868], [0.004, 2.908, 15.042], [8.452, 6.093, 10.702], [1.118, 8.135, 8.985], [4.237, 5.612, 12.271], [5.326, 6.929, 8.112], [5.747, 4.28, 6.329], [10.211, 7.673, 13.566], [3.699, 2.698, 7.327], [10.47, 8.556, 10.05], [5.01, 2.195, 11.173], [3.79, 0.089, 5.495], [3.722, 0.881, 16.024], [8.681, 3.822, 6.162], [6.807, 9.943, 8.481], [9.718, 9.956, 9.671], [3.92, 7.898, 10.745], [4.597, 8.189, 5.942], [6.177, 4.528, 7.88], [0.676, 4.201, 8.506], [3.93, 1.788, 10.051], [8.748, 3.639, 7.782], [8.982, 10.395, 5.274], [9.047, 3.525, 14.639], [6.954, 6.081, 10.042], [1.889, 9.407, 6.843], [8.011, 6.479, 7.766], [9.689, 2.196, 9.724], [7.655, 0.763, 9.001], [2.221, 4.21, 9.216], [4.516, 2.015, 8.546], [1.75, 2.436, 19.984], [9.978, 0.842, 7.491], [9.97, 1.032, 5.875], [5.452, 10.163, 7.591], [8.366, 7.775, 5.452], [2.588, 2.807, 10.06], [2.732, 6.909, 7.148], [0.672, 8.968, 11.428], [0.962, 0.732, 5.267], [1.639, 9.275, 13.876], [3.706, 0.128, 10.227], [1.03, 8.228, 12.821], [9.45, 2.54, 5.515], [2.49, 1.681, 7.005], [8.228, 5.989, 12.272], [7.912, 9.303, 5.792], [4.619, 9.368, 10.79], [6.124, 9.46, 9.936], [9.066, 6.73, 6.506], [3.23, 6.472, 11.366], [4.341, 6.862, 6.803], [4.889, 5.607, 5.898], [5.739, 10.13, 13.86], [9.337, 5.275, 5.824], [9.726, 3.714, 9.062], [6.58, 8.857, 14.279], [0.046, 7.358, 6.836], [2.554, 5.52, 10.151], [9.22, 4.736, 10.19], [7.828, 9.237, 7.426], [9.724, 9.348, 22.246], [1.84, 9.333, 19.977], [6.456, 7.957, 19.058], [0.336, 0.598, 21.967], [7.055, 7.597, 23.337], [5.904, 2.348, 23.777], [4.464, 2.346, 22.257], [3.096, 9.339, 23.719], [6.96, 10.032, 17.218], [0.652, 5.848, 23.782], [9.25, 7.636, 17.93], [5.904, 5.851, 23.777], [5.984, 4.572, 14.379], [9.581, 2.469, 20.145], [7.056, 4.098, 23.342], [3.094, 5.842, 23.73], [4.419, 9.632, 20.027], [0.337, 4.096, 21.97], [9.721, 2.348, 22.249], [2.802, 7.578, 19.653], [3.058, 0.596, 21.772], [5.584, 4.096, 21.961], [3.095, 2.338, 23.736], [2.025, 6.996, 12.364], [9.722, 5.848, 22.245], [4.245, 2.357, 20.069], [0.652, 2.345, 23.786], [0.527, 1.851, 13.945], [9.458, 0.519, 18.302], [10.323, 1.976, 16.397], [8.885, 0.131, 15.227], [2.938, 4.173, 16.24], [0.305, 2.246, 18.539], [0.271, 9.188, 16.417], [0.262, 9.366, 18.5], [5.585, 7.594, 21.951], [4.467, 5.844, 22.256], [3.062, 7.584, 21.771], [8.343, 2.352, 23.714], [8.297, 7.454, 19.659], [1.125, 4.078, 15.277], [4.311, 5.957, 20.067], [1.804, 7.593, 23.356], [1.802, 4.093, 23.362], [8.312, 4.098, 21.758], [3.309, 5.985, 15.448], [5.44, 6.189, 18.279], [8.312, 0.602, 21.757], [7.052, 0.598, 23.34], [9.501, 5.804, 20.041], [8.219, 1.027, 16.942], [8.343, 9.348, 23.707], [3.062, 4.028, 19.617], [1.815, 5.757, 19.699], [2.918, 0.716, 19.702], [3.059, 4.086, 21.778], [0.653, 9.346, 23.784], [4.469, 9.344, 22.248], [1.831, 3.698, 17.858], [1.804, 0.594, 23.358], [4.156, 0.54, 17.597], [0.34, 7.598, 21.962], [8.172, 3.743, 19.477], [5.904, 9.348, 23.77], [8.344, 5.852, 23.709], [9.53, 9.009, 20.101], [8.314, 7.596, 21.755], [4.215, 4.579, 17.847], [9.546, 3.935, 18.054], [5.582, 0.598, 21.955], [0.42, 0.103, 14.992], [5.374, 9.456, 18.278], [6.869, 0.966, 11.395], [7.483, 4.604, 15.963], [2.239, 0.368, 15.853], [7.367, 2.508, 18.091], [5.103, 9.762, 12.296], [4.928, 2.943, 13.326], [5.12, 6.504, 14.283], [7.114, 5.456, 19.041], [6.156, 6.436, 16.4], [0.222, 5.842, 18.155], [8.674, 6.148, 15.175], [6.36, 1.102, 13.533], [8.343, 8.395, 15.718], [3.878, 2.469, 15.556], [9.853, 5.567, 13.554], [1.457, 0.579, 18.31], [1.538, 7.734, 18.07], [2.38, 8.314, 16.046]]}, "structure_after_r2SCAN": {"cell_angstrom": [10.5, 10.5, 29.0], "elements": "O O O O O Si Si O Si Si Si O Si Si O O O Si O Si Si O O Si Si Si O O O O O Si O O O O O O O O Si O O O Si O O O O O O O O Si O O O Si Si O Si Si Si O Si O Si O O O O O Hf O O O Hf O Hf O O O O O O O Hf O O O Hf Hf O O O O Hf O O O O O O Hf Hf O Hf O Hf O O Hf O O Hf Hf O O Hf O Hf O Hf O Hf O Hf O O Hf O Hf O O Hf O O O O O O O Hf Hf Ca Bi O O O Ca Bi O O Bi O O Ca O Bi O O Ca", "tags": "101011000000111100101101001100010011001110100001010111001011010010110110211222221212112212212221212111111112222111222112211211122212121221211211111111111111111111", "positions_angstrom": [[9.375, 7.399, 10.186], [6.463, 9.793, 5.214], [4.824, 10.303, 14.991], [7.145, 3.904, 5.594], [4.474, 7.948, 17.595], [9.316, 0.829, 8.938], [5.062, 9.721, 6.052], [4.737, 3.018, 6.138], [2.286, 0.317, 6.131], [1.471, 7.931, 7.4], [6.609, 5.971, 8.487], [3.157, 4.156, 7.868], [0.358, 2.964, 14.711], [8.479, 6.12, 10.695], [1.132, 8.154, 8.97], [4.32, 5.527, 12.135], [5.326, 6.929, 8.112], [5.747, 4.28, 6.329], [10.436, 7.802, 13.57], [3.699, 2.698, 7.327], [10.483, 8.575, 10.031], [5.054, 2.175, 11.105], [3.79, 0.089, 5.495], [4.002, 0.959, 15.859], [8.681, 3.822, 6.162], [6.807, 9.943, 8.481], [9.695, 9.954, 9.648], [4.002, 7.875, 10.703], [4.597, 8.189, 5.942], [6.177, 4.528, 7.88], [0.676, 4.201, 8.506], [3.933, 1.764, 10.043], [8.748, 3.639, 7.782], [8.982, 10.395, 5.274], [9.408, 3.632, 14.341], [6.975, 6.088, 10.038], [1.889, 9.407, 6.843], [8.011, 6.479, 7.766], [9.695, 2.201, 9.716], [7.652, 0.784, 8.954], [2.224, 4.192, 9.212], [4.516, 2.015, 8.546], [2.097, 2.515, 19.678], [9.978, 0.842, 7.491], [9.97, 1.032, 5.875], [5.452, 10.163, 7.591], [8.366, 7.775, 5.452], [2.586, 2.78, 10.038], [2.732, 6.909, 7.148], [0.72, 9.011, 11.37], [0.962, 0.732, 5.267], [1.987, 9.345, 13.645], [3.739, 0.102, 10.212], [1.22, 8.288, 12.73], [9.45, 2.54, 5.515], [2.49, 1.681, 7.005], [8.332, 6.072, 12.269], [7.912, 9.303, 5.792], [4.668, 9.355, 10.786], [6.167, 9.441, 9.914], [9.066, 6.73, 6.506], [3.313, 6.433, 11.297], [4.341, 6.862, 6.803], [4.889, 5.607, 5.898], [5.933, 10.136, 13.782], [9.337, 5.275, 5.824], [9.729, 3.719, 9.063], [6.865, 8.898, 14.091], [0.046, 7.358, 6.836], [2.573, 5.518, 10.091], [9.213, 4.744, 10.176], [7.828, 9.237, 7.426], [10.102, 9.407, 21.949], [2.169, 9.398, 19.708], [6.8, 8.015, 18.769], [0.715, 0.657, 21.67], [7.434, 7.657, 23.04], [6.282, 2.407, 23.479], [4.843, 2.405, 21.96], [3.474, 9.399, 23.422], [7.266, 10.109, 16.94], [1.03, 5.908, 23.485], [9.603, 7.725, 17.653], [6.283, 5.91, 23.479], [6.288, 4.594, 14.133], [9.939, 2.526, 19.832], [7.434, 4.158, 23.045], [3.473, 5.902, 23.433], [4.748, 9.645, 19.746], [0.716, 4.155, 21.673], [10.1, 2.407, 21.952], [3.15, 7.663, 19.375], [3.437, 0.656, 21.474], [5.963, 4.155, 21.663], [3.474, 2.398, 23.438], [2.098, 6.988, 12.25], [10.101, 5.907, 21.948], [4.593, 2.428, 19.77], [1.031, 2.404, 23.489], [0.799, 1.894, 13.594], [9.789, 0.587, 17.99], [10.654, 2.059, 16.074], [9.187, 0.203, 14.945], [3.286, 4.239, 15.985], [0.648, 2.323, 18.232], [0.62, 9.273, 16.142], [0.598, 9.445, 18.235], [5.964, 7.653, 21.654], [4.845, 5.903, 21.959], [3.44, 7.643, 21.474], [8.721, 2.411, 23.417], [8.648, 7.518, 19.378], [1.515, 4.105, 14.913], [4.676, 6.025, 19.77], [2.182, 7.652, 23.058], [2.181, 4.152, 23.065], [8.69, 4.157, 21.46], [3.653, 6.062, 15.206], [5.78, 6.251, 18.02], [8.69, 0.661, 21.46], [7.431, 0.658, 23.043], [9.849, 5.863, 19.728], [8.518, 1.093, 16.679], [8.722, 9.408, 23.41], [3.412, 4.088, 19.336], [2.17, 5.83, 19.379], [3.253, 0.785, 19.423], [3.438, 4.145, 21.481], [1.032, 9.405, 23.486], [4.847, 9.404, 21.951], [2.173, 3.765, 17.553], [2.183, 0.653, 23.061], [4.423, 0.622, 17.42], [0.718, 7.658, 21.664], [8.55, 3.831, 19.209], [6.283, 9.407, 23.472], [8.722, 5.911, 23.412], [9.863, 9.082, 19.81], [8.692, 7.655, 21.457], [4.568, 4.634, 17.563], [9.905, 4.023, 17.754], [5.961, 0.657, 21.658], [0.712, 0.185, 14.739], [5.701, 9.501, 18.009], [6.917, 0.956, 11.346], [7.777, 4.598, 15.75], [2.508, 0.578, 15.576], [7.734, 2.602, 17.81], [5.196, 9.761, 12.261], [5.031, 3.094, 13.148], [5.476, 6.549, 14.079], [7.487, 5.518, 18.676], [6.469, 6.443, 16.1], [0.572, 5.933, 17.83], [9.027, 6.16, 15.092], [6.459, 1.138, 13.444], [8.731, 8.454, 15.464], [4.253, 2.52, 15.359], [10.106, 5.646, 13.403], [1.783, 0.648, 18.036], [1.888, 7.826, 17.787], [2.75, 8.408, 15.796]]}, "run_times": ["melt and quench of 2 cells with the learned potential PET-MAD, 64 runs (162 atoms): 3,067 to 6,773 s each on 4 vCPUs (AMD EPYC, Intel Xeon).", "r²SCAN relaxation, 128 runs (162 atoms): 112 to 903 s each on 16 vCPUs (AMD EPYC, Intel Xeon).", "HSE06 single point, 4 runs (162 atoms): 463 to 796 s each on 16 vCPUs (AMD EPYC)."]}